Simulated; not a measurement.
{"formula": "SrZrO3", "space_group": "Pnma", "property": "effective masses", "method": {"name": "r²SCAN without spin–orbit coupling or phonons, as the bare bands' conductivity masses, averaged over each edge's carriers at 300 K", "program": "The DFT code and BoltzTraP2 26.3.1"}, "notes": ["A carrier's mass is the harmonic mean over directions.", "The distance to the next band is the least at one k-point, among the states within 0.1 eV of the edge.", "Coordinates of k are in the reciprocal axes of the conventional cell.", "The remaining notes are on the crystal's structure and ground state.", "The gap in r²SCAN is typically 20 to 30% too narrow, by our tests."], "caution": "Some of these results are doubtful; see the notes after them.", "structure": {"cell": {"a": 5.84, "b": 8.209, "c": 5.793}, "sites": [["Sr", "4c", 0.0306, 0.25, 0.4933], ["Zr", "4a", 0, 0, 0], ["O", "4c", 0.4812, 0.25, 0.5745], ["O", "8d", 0.2145, 0.5393, 0.7143]], "relaxed_in": "r²SCAN", "starting_structure": "a measured one from the Crystallography Open Database"}, "values": {"electron_mass_mₑ": 0.81, "electron_masses_by_direction_mₑ": {"along b": 0.59, "along a": 0.97, "along c": 1.0}, "electron_density_of_states_mass_mₑ": 0.88, "effective_density_of_conduction_states_at_300_K_per_cm3": 2.1e+19, "conduction_bottom_at": "Γ", "distance_to_the_next_conduction_band_eV": 0.03, "hole_mass_mₑ": 4.2, "hole_masses_by_direction_mₑ": {"along c": 3.6, "along b": 4.2, "along a": 4.8}, "hole_density_of_states_mass_mₑ": 13, "effective_density_of_valence_states_at_300_K_per_cm3": 1.2e+21, "valence_top_at": "near k = (0, 0.08, 0.12)", "distance_to_the_next_valence_band_eV": 0.0}, "ground_state": {"method": "r²SCAN", "program": "dft", "energy_above_hull_meV_per_atom": 0, "magnetic_order": "none"}, "notes_on_the_results": {"notes": ["HSE06 puts the valence top at zone-boundary point k = (0.5, 0, 0.5), so the holes' masses may differ from these."], "on_the_method": {"known_error": "We have no test on bands as narrow as its holes', whose masses depend strongly on the functional, and whose real carriers often hop as small polarons, while in our tests the electrons' masses of 12 semiconductors were 8% off HSE06's."}}, "run_times": {"this_property": ["r²SCAN single point with band energies, 6 runs (20 atoms, 36 k-points): from 4 s (bands at 45 k-points) to 47 s (bands at 320 k-points) on 16 vCPUs, summing to 2.8 min.", "r²SCAN single point with band energies (20 atoms, 36 k-points, bands at 1 k-point): 7 s on 4 vCPUs (AMD EPYC).", "BoltzTraP2, band interpolation and Boltzmann transport (20 atoms, 14 bands, 622 irreducible k-points): 22 s on 4 vCPUs (AMD EPYC).", "Together these used 46 vCPU-minutes."]}}